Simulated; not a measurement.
{"formula": "BaTh2NpN5", "space_group": "Immm", "property": "magnetic ground state among collinear orders", "method": {"name": "r²SCAN", "program": "dft", "known_error": "On compounds of Ce, Yb and the actinides in our tests, it told rightly whether a magnet has a net moment or is an antiferromagnet in 29 of 41, and gave moments to 30 of 43 that have no magnetic order."}, "notes": ["The moments are spins alone, and a site's is that within a sphere whose radius is about 0.4 of its atom's shortest bond.", "A label such as N2 counts that element's sites, in the structure's order.", "The values with spin–orbit coupling rest on a further run, with no atom moved and the spins started along c. All the others leave it out. A small change in an actinide's spin doesn't show that the coupling matters little.", "A partly filled 5f shell has several states in r²SCAN, and a calculation can end in one that is up to 0.1 eV per atom above the lowest, with another gap and another ranking of the magnetic orders.", "The moments on neptunium are the spins alone, without the orbital moment, which opposes the spin and is usually as large or larger. The real moments on neptunium, and their order, may be quite different, or they may vanish.", "r²SCAN puts the filled 5f levels of neptunium too high and the empty ones too low, so the real gap may be much wider than r²SCAN's.", "With spin–orbit coupling a gap in r²SCAN is usually too narrow, so it needn't be nearer the real one than the gap without."], "caution": "Some of these results are doubtful; see the notes after them.", "structure": {"cell": {"a": 4.121, "b": 6.256, "c": 12.275}, "sites": [["Ba", "2a", 0, 0, 0], ["Th", "4j", 0.5, 0, 0.2804], ["Np", "2c", 0.5, 0.5, 0], ["N", "2d", 0.5, 0, 0.5], ["N", "8l", 0, 0.229, 0.3516]], "relaxed_in": "r²SCAN", "starting_structure": "a calculated one from the Alexandria database"}, "values": {"magnetic_order": "antiferromagnetic", "kind_of_order_is_decided_in_this_method": true, "net_moment_μB_per_formula_unit": 0.0, "site_moments_μB": {"Np": [1.66, -1.66], "N2": [0.04, -0.04]}, "with_spin_orbit": {"sizes_of_spin_moments_μB": {"Np": 1.51}}, "without_it_on_the_same_k_points": {"sizes_of_spin_moments_μB": {"Np": 1.67}}}, "ground_state": {"method": "r²SCAN", "program": "dft", "energy_above_hull_meV_per_atom": 22}, "notes_on_the_results": {"notes": ["By their coarse meshes of k-points, the list's energies can be several meV off.", "Spins are opposed in all of the Np–Np pairs at 4.12 Å. The spins form alternating (110) layers, 3.4 Å apart. The pairs that N bridges at over 140° are Np–N–Np at 4.12 Å (180°), all opposed.", "This is the lowest state found from six collinear starts. The list's distances and energies, per Np, are from rougher runs with fewer k-points, on the structure relaxed from parallel spins. With the two compared states relaxed and with the full k-points, this state lies 14.3 meV per Np below parallel spins. The list leaves out further states, from +12.9 up."]}}